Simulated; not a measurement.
{"formula": "FeAlO3", "space_group": "Pna2_1", "property": "dielectric response", "method": {"name": "r²SCAN+U (U = 2.5 eV on Fe) finite displacements for the vibrations and the Born charges, by forces and Berry phases, and HSE06 perturbation theory for the electronic permittivity, at 0 K, in its magnetic order", "program": "dft", "known_error": "In our tests of this method on magnetic insulators in which HSE06 gave a value, most of them with a U, the electronic permittivity was typically 5% from the measured one (12 crystals, whose mean errors reached 10%), and the static one typically 7% (15, many measured at room temperature, whose mean errors reached 21%)."}, "notes": ["Perturbation theory here doesn't take r²SCAN with spin, so the electronic permittivity is HSE06's, on the same structure.", "The indices and the reflectance, at normal incidence, hold well below the gap and above the vibrations, and the polarisability is by Clausius and Mossotti's relation. A single permittivity is a mean over directions, and the single index and the reflectance follow from the mean electronic permittivity. The principal indices are listed lowest first, and the birefringence is their spread.", "Tensors have x along a and y in the plane of a and b, and a Born tensor is that of the atom at its site's listed position, with a row for each direction of the field. An element's sites are numbered in the structure's order.", "The listed frequencies are harmonic, at Γ and transverse, with each degenerate set given once. Stability away from Γ wasn't calculated.", "The static permittivity is for a cell that keeps its shape, so it leaves out any part from a piezoelectric strain.", "The remaining notes are on the crystal's structure and ground state.", "In our tests on oxides, the gap in r²SCAN with a U missed measured ones by 0.5 eV on average, and was about as often too wide as too narrow.", "r²SCAN+U can choose the wrong magnetic order, or give one to a crystal that really has none."], "structure": {"cell": {"a": 4.976, "b": 8.562, "c": 9.287}, "sites": [["Fe", "4a", 0.1662, 0.0317, 0], ["Fe", "4a", 0.1843, 0.3498, 0.2189], ["Al", "4a", 0.1674, 0.345, 0.7964], ["Al", "4a", 0.181, 0.663, 0.9941], ["O", "4a", -0.0007, 0.1751, 0.8555], ["O", "4a", 0.0008, 0.5103, 0.8701], ["O", "4a", 0.0134, 0.8208, 0.8823], ["O", "4a", 0.1466, 0.3334, 0.6041], ["O", "4a", 0.1639, 0.6687, 0.6272], ["O", "4a", 0.1648, 0.0062, 0.5995]], "relaxed_in": "r²SCAN+U (U = 2.5 eV on Fe)", "starting_structure": "a calculated one from the Materials Project"}, "values": {"static_permittivity": 14.4, "electronic_permittivity": 4.26, "ionic_permittivity": 10.1, "refractive_index": 2.06, "principal_refractive_indices": [2.038, 2.05, 2.102], "birefringence": 0.064, "reflectance_below_the_gap": 0.121, "electronic_polarisability_Å3_per_formula_unit": 6.15, "static_permittivity_tensor": [[15.6, 0, 0], [0, 13.8, 0], [0, 0, 13.7]], "electronic_permittivity_tensor": [[4.42, 0, 0], [0, 4.2, 0], [0, 0, 4.15]], "born_charges_e": [{"site": "Fe1", "mean": 3.57, "tensor": [[3.75, 0.25, 0.08], [-0.06, 3.49, 0.51], [0.06, 0.4, 3.46]]}, {"site": "Fe2", "mean": 3.57, "tensor": [[3.85, 0.18, -0.16], [-0.04, 3.39, 0.13], [-0.15, -0.09, 3.47]]}, {"site": "Al1", "mean": 2.89, "tensor": [[2.82, -0.3, -0.11], [0.04, 2.86, -0.18], [0.11, -0.24, 2.98]]}, {"site": "Al2", "mean": 3.17, "tensor": [[3.25, 0.16, -0.04], [-0.05, 3.36, -0.27], [-0.01, -0.16, 2.9]]}, {"site": "O1", "mean": -1.98, "tensor": [[-2.03, -0.03, -0.27], [-0.03, -1.98, 0.38], [-0.37, 0.54, -1.94]]}, {"site": "O2", "mean": -2.2, "tensor": [[-2.17, 0.06, 0.17], [0.2, -2.2, 0.32], [0.09, 0.22, -2.23]]}, {"site": "O3", "mean": -2.4, "tensor": [[-2.44, -0.29, 0.29], [-0.17, -2.29, -0.47], [0.22, -0.51, -2.48]]}, {"site": "O4", "mean": -2.2, "tensor": [[-1.96, -0.09, 0], [-0.07, -2.23, 0], [-0.01, -0.04, -2.4]]}, {"site": "O5", "mean": -2.2, "tensor": [[-2.6, -0.13, 0.62], [-0.03, -2.17, -0.8], [0.52, -0.67, -1.83]]}, {"site": "O6", "mean": -2.21, "tensor": [[-2.47, 0.15, -0.74], [0.06, -2.23, 0.75], [-0.48, 0.6, -1.94]]}], "infrared_active_frequencies_cm-1": [108, 144, 146, 160, 166, 176, 179, 192, 193, 195, 199, 222, 227, 236, 237, 239, 247, 249, 269, 270, 273, 277, 278, 281, 293, 295, 314, 325, 334, 335, 344, 351, 356, 357, 360, 368, 373, 376, 387, 392, 397, 405, 408, 423, 428, 430, 433, 435, 446, 452, 461, 464, 473, 478, 481, 489, 492, 497, 504, 512, 513, 550, 554, 569, 575, 578, 583, 591, 629, 641, 646, 662, 676, 679, 688, 694, 706, 720, 733, 735, 750, 763, 767, 784, 790, 804, 821], "permittivity_that_each_adds": [0.01, 0.08, 0.16, 0.47, 0.4, 0.27, 0.08, 0.25, 0.07, 0.04, 0.01, 0.0, 0.58, 0.33, 0.05, 0.15, 0.44, 0.24, 0.05, 0.01, 0.0, 0.18, 0.07, 0.0, 0.2, 0.19, 0.05, 0.05, 0.02, 0.03, 0.22, 0.15, 0.03, 0.05, 0.72, 0.03, 0.31, 0.42, 0.0, 0.14, 0.02, 0.08, 0.01, 0.0, 0.01, 0.05, 0.06, 0.0, 0.27, 0.01, 0.52, 0.02, 0.22, 0.0, 0.52, 0.04, 0.02, 0.23, 0.02, 0.08, 0.09, 0.01, 0.46, 0.01, 0.08, 0.02, 0.17, 0.06, 0.01, 0.01, 0.01, 0.02, 0.01, 0.01, 0.05, 0.0, 0.02, 0.02, 0.0, 0.1, 0.0, 0.02, 0.03, 0.11, 0.02, 0.04, 0.0], "other_optical_frequencies_cm-1": [127, 146, 156, 179, 216, 243, 265, 273, 291, 304, 326, 332, 369, 397, 411, 425, 468, 488, 495, 499, 528, 569, 598, 612, 646, 688, 698, 733, 745, 814], "highest_polar_longitudinal_frequency_cm-1": 859}, "ground_state": {"method": "r²SCAN+U", "program": "dft", "energy_above_hull_meV_per_atom": 21, "magnetic_order": "ferrimagnetic"}, "notes_on_the_results": {"notes": ["Of the 10.1 that the ions add to the mean permittivity, 0.72 comes from the vibration at 360 cm⁻¹ (kinetic energy 50% O, 34% Al and 16% Fe). The lowest vibration that adds 0.1 or more is at 146 cm⁻¹ (50% Fe, 30% O and 20% Al), and adds 0.16. The polar vibrations' mean frequency, weighted by what each adds and taken over inverse squares, is 275 cm⁻¹.", "The lowest optical vibration's kinetic energy is 67% Fe and 23% O, and the highest one's 74% O and 21% Al.", "For comparison, the crystal was relaxed again and calculated wholly in PBEsol, with a U of 3.5 eV on Fe. Its volume there is the same. That gives a mean electronic permittivity of 5.39 and a static one of 16.4, with the lowest vibration at 103 cm⁻¹. That relaxation, and any run in PBEsol with phonons or Berry phases, count in this record's times, but not in its values.", "The remaining notes are on the crystal's structure and ground state.", "Its opposed Fe moments are equal, as in an antiferromagnet, and it counts as ferrimagnetic only because no symmetry relates their sites."]}, "run_times": {"this_property": ["r²SCAN+U finite-difference Γ-point phonons with their ground state (40 atoms, 54 k-points, spin-polarised): 47 min on 16 vCPUs (AMD EPYC).", "r²SCAN+U single point with Berry-phase polarisation, 61 runs (40 atoms, 96 k-points, spin-polarised): 4.1 to 8.1 min each on 16 vCPUs (AMD EPYC), summing to 6.0 h.", "HSE06 single point (40 atoms, 12 k-points, spin-polarised): 79 s on 16 vCPUs (AMD EPYC).", "HSE06 DFPT permittivity and Born charges with their ground state (40 atoms, 12 k-points, spin-polarised): 23 min on 32 vCPUs (AMD EPYC).", "PBEsol+U single point (40 atoms, 24 k-points, spin-polarised): 43 s on 4 vCPUs (AMD EPYC).", "PBEsol+U single point (40 atoms, 108 k-points, spin-polarised): 44 s on 16 vCPUs (AMD EPYC).", "PBEsol+U relaxation (40 atoms, 24 k-points, spin-polarised, 5 steps): 24 s on 16 vCPUs (AMD EPYC).", "PBEsol+U single point with band energies, 2 runs (40 atoms, 108 k-points, spin-polarised): 50 s (bands at 11 k-points) and 87 s (bands at 56 k-points) on 16 vCPUs (AMD EPYC).", "PBEsol+U DFPT Γ-point phonons, permittivity and Born charges with their ground state (40 atoms, 54 k-points, 96-point k-mesh for the field's response in a reduced basis, spin-polarised): 2.4 h on 16 vCPUs (AMD EPYC).", "Together these used 161 vCPU-hours."]}}